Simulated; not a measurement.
{"property": "the formation energy and dipole of a step, from a vicinal face", "crystal": "fcc Ag", "terrace": "(111)", "step": "the B step (close-packed, with a triangular microfacet)", "vicinal_face": "(775)", "PBEsol_sizes_ang": {"terraces' width": 15.73, "step's period": 2.87, "step's height": 2.34}, "series": ["The B step (close-packed, with a triangular microfacet) on Ag(111), by the terraces' width", "The B step (close-packed, with a triangular microfacet) between (111) terraces, on the (775) faces of fcc crystals, by the crystal"], "method": "Plane-wave PAW DFT in VASP 6.6.1, in r²SCAN+rVV10, PBEsol, RPBE and LDA, with the dataset Ag (made for PBE), a cutoff of 400 eV and 0.3 eV of first-order Methfessel–Paxton smearing, from which the energies are extrapolated to none. In rVV10, b is 11.95. PBEsol relaxed the atoms, keeping their symmetry, until no force passed 0.005 eV/Å, with rough real-space projectors and 17 k-points in the whole zone. Each method's energy is a single point on that structure, stretched to the method's own bulk lattice, on 96 k-points in PBEsol and as dense a mesh in the others. Each slab's energy includes a small correction for the truncation of its Ewald sum. The runs have no spin. There is no spin–orbit, zero-point or thermal term. No reconstruction was tried, though some real faces and edges have one.", "definitions": "A vicinal face is a regular staircase of terraces and steps, each one layer high. The step's energy is the face's energy less that of its terraces, for each period or length of step, so it includes the steps' interaction at this spacing. The terraces' part is read from a straight line through the energies of relaxed flat slabs of 3 to 11 layers, whose single points have 1521 k-points, at as many Ag atoms for the area projected on the terrace. That fit, and the mean that gives the terrace's work function, weight the thicker slabs more. The dipole is the fall in the work function from the flat terrace's, times the face's area for each period of step and the vacuum's permittivity, and is positive with its positive end outward. Each slab was cut from the bulk crystal with a centre of inversion, so that its two faces are alike, and no atom is held. Lengths are in Å, and atoms are listed from the outermost in. Neighbours are those within 3.44 Å as cut. An atom's move and the mean change in its distances to them are from the slab as cut. Its d centre is the mean energy of its filled d states, relative to the Fermi level.", "known_errors": "This method missed our check against 13 measured step energies, some of which are free energies at high temperature. r²SCAN+rVV10's median error was 17% (PBEsol 11%, LDA 14%, RPBE 41%), within our mark of 20%, but only 61% of clearly different pairs came in the right order, where we asked for 80%. Its eight values on Cu, Ag, Pt and Pb were all within 20%, and two on TiN(100) within 31%. On Nb(110) it was five times the measured value, whose surface probably held oxygen. Its dipoles were 28% under the measured one on Cu(111), and 76% under on Pt(111). In PBEsol tests, steps' energies on Cu(111), Cu(100), Ru(0001), Mo(110) and Ir(111) stayed within ±1.5% in slabs 16 to 24 Å thick. Al's were up to 17% higher at 18 Å than at 24 Å with a denser k-mesh and wider smearing, and their dipoles were up to 3.5 times as large, or of the other sign. From 24 to 36 Å, four of Al's then stayed within ±3%, though their dipoles still moved by 10 to 28%. One on Ir(110) varied by ±9% from 18 to 30 Å, one on Pb(100) by ±10% from 18 to 24 Å, and one on Pb(111) by ±13% from 18 to 36 Å. On wide terraces of Cu and Ag, a k-mesh 1.7 times as dense each way moved them by 1 to 3%. Relaxing in each method moved those on Cu, Ru, Mo and TiN(100) by at most 0.5%. None of 13 steps found a lower structure when shaken in a cell twice as long.", "step_energy_meV_per_period": {"r²SCAN+rVV10": 258, "PBEsol": 239, "RPBE": 153, "LDA": 266}, "step_energy_meV_per_ang": {"r²SCAN+rVV10": 89.1, "PBEsol": 83.2, "RPBE": 51.4, "LDA": 94.1}, "agreement": "The methods agree on its sign, and their range is 50% of their mean.", "changes_in_PBEsol's_energy_per_period_in_numerical_checks": {"a slab about 13 Å thick in place of 18": "+9 meV (4%)", "a k-mesh about 1.25 times as coarse each way": "+5 meV (2%)", "the two flat slabs of the nearest thicknesses in place of the line through all": "-1 meV (0%)"}, "vicinal_face's_surface_energy_J_per_m2": {"r²SCAN+rVV10": 1.243, "PBEsol": 1.079, "RPBE": 0.6, "LDA": 1.248}, "vicinal_face's_work_function_eV": {"r²SCAN+rVV10": 4.38, "PBEsol": 4.47, "RPBE": 4.11, "LDA": 4.78}, "step_dipole_debye_per_period": {"r²SCAN+rVV10": 0.119, "PBEsol": 0.118, "RPBE": 0.097, "LDA": 0.118}, "change_in_PBEsol's_dipole_on_the_thinner_slab": "-0.012 debye (10%)", "in_PBEsol": {"missing_neighbours_per_period_beyond_the_terraces'": 2.0, "estimate_from_the_terrace's_energy_and_square_roots_of_neighbour_counts_meV_per_period": 334, "fall_in_the_step's_energy_by_relaxation_meV_per_period": 39, "slab": {"face": "(775)", "atoms": {"Ag": 49}, "thickness_in_the_terrace's_layers": 7.7, "cell_ang": [[2.868, 0.0, 0.0], [1.434, 15.901, 0.0], [0.0, 0.0, 29.6]], "upper_face's_atoms_that_lack_neighbours": ["Ag at 1.43 11.16 23.45; 7 neighbours; moved by +0.00 -0.09 -0.12; bonds -1.6%; d centre -4.07 eV", "Ag at 2.87 8.75 23.16; 9 neighbours; moved by +0.00 -0.04 -0.05; bonds -0.5%; d centre -4.16 eV", "Ag at 1.43 6.33 22.79; 9 neighbours; moved by +0.00 -0.01 -0.05; bonds -0.5%; d centre -4.15 eV", "Ag at 2.87 3.89 22.44; 9 neighbours; moved by +0.00 +0.02 -0.04; bonds -0.4%; d centre -4.15 eV", "Ag at 1.43 1.46 22.08; 9 neighbours; moved by +0.00 +0.04 -0.03; bonds -0.5%; d centre -4.16 eV", "Ag at 1.43 14.92 21.76; 9 neighbours; moved by +0.00 +0.06 +0.01; bonds -0.4%; d centre -4.13 eV", "Ag at 2.87 12.50 21.43; 11 neighbours; moved by +0.00 +0.09 +0.05; bonds +0.1%; d centre -4.30 eV"]}}, "terrace's_surface_energy_J_per_m2": {"r²SCAN+rVV10": 1.167, "PBEsol": 1.006, "RPBE": 0.556, "LDA": 1.164}, "terrace's_work_function_eV": {"r²SCAN+rVV10": 4.47, "PBEsol": 4.57, "RPBE": 4.18, "LDA": 4.88}, "bulk_lattices_ang": {"r²SCAN+rVV10": {"a": 4.089}, "PBEsol": {"a": 4.055}, "RPBE": {"a": 4.209}, "LDA": {"a": 4.002}}, "run_times": ["r²SCAN+rVV10 fit of a bulk lattice, in VASP (1 atoms): 97 s on 16 vCPUs (Intel Xeon).", "PBEsol fit of a bulk lattice, in VASP (1 atoms): 34 s on 16 vCPUs (AMD EPYC).", "RPBE fit of a bulk lattice, in VASP (1 atoms): 71 s on 16 vCPUs (AMD EPYC).", "LDA fit of a bulk lattice, in VASP (1 atoms): 37 s on 16 vCPUs (AMD EPYC).", "PBEsol relaxation of a slab, in VASP, 2 runs (35 to 49 atoms): 833 to 1,833 s each on 32 vCPUs (AMD EPYC).", "r²SCAN+rVV10 single point of a slab, in VASP (49 atoms): 2,980 s on 32 vCPUs (Intel Xeon).", "PBEsol relaxation of a slab, in VASP, 9 runs (3 to 11 atoms): 20 to 248 s each on 16 vCPUs (AMD EPYC, Intel Xeon).", "r²SCAN+rVV10 single point of a slab, in VASP, 9 runs (3 to 11 atoms): 156 to 468 s each on 16 vCPUs (AMD EPYC, Intel Xeon).", "PBEsol single point of a slab, in VASP, 3 runs (35 to 49 atoms): 739 to 1,124 s each on 32 vCPUs (AMD EPYC).", "PBEsol single point of a slab, in VASP, 9 runs (3 to 11 atoms): 29 to 213 s each on 16 vCPUs (AMD EPYC, Intel Xeon).", "RPBE single point of a slab, in VASP (49 atoms): 1,419 s on 32 vCPUs (AMD EPYC).", "RPBE single point of a slab, in VASP, 9 runs (3 to 11 atoms): 25 to 227 s each on 16 vCPUs (AMD EPYC).", "LDA single point of a slab, in VASP (49 atoms): 1,897 s on 32 vCPUs (AMD EPYC).", "LDA single point of a slab, in VASP, 9 runs (3 to 11 atoms): 33 to 247 s each on 16 vCPUs (AMD EPYC, Intel Xeon)."]}